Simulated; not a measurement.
{"material": "amorphous Ge₂₃P₇Se₃₉S₃₁", "nominal_atomic_percent": {"Ge": 23.0, "P": 7.0, "S": 31.0, "Se": 39.0}, "how_its_cells_were_made": "A learned potential (a NEP) cooled 6 melts of about 100 atoms (starting temperature 1200 K) at 0.7 K/ps, under 0.3 GPa, and another, PET-MAD, annealed them. VASP, in r²SCAN+rVV10 without spin, then relaxed each glass's atoms and volume at 0 K. The melts were cooled under a load, which was chosen to bring six trial glasses near their measured densities. So fast a quench leaves more disorder than a real glass has, and the composition may really crystallise or unmix.", "cell": "Number 4 of 6. One cell's values scatter about the glass's.", "atoms_in_the_cell": {"Ge": 23, "P": 8, "S": 31, "Se": 39}, "structure": {"method": "A learned potential's quench, last relaxed in r²SCAN+rVV10 by our DFT code.", "cubic_cell_side_angstrom": 14.236, "positions_angstrom": {"Ge": [[6.59, 4.8, 13.85], [11.19, 11.17, 1.6], [8.59, 13.76, 10.07], [8.22, 2.89, 11.09], [0.65, 3.4, 12.91], [11.03, 10.15, 12.5], [12.71, 6.12, 12.44], [8.83, 8.81, 4.9], [4.8, 1.07, 4.61], [0.97, 6.31, 10.93], [1.91, 8.03, 4.24], [3.36, 5.96, 8.3], [2.1, 9.12, 1.16], [2.0, 14.13, 4.01], [6.52, 5.94, 10.29], [11.85, 12.09, 9.5], [12.34, 4.12, 5.11], [7.79, 6.62, 2.29], [2.58, 0.63, 13.42], [12.74, 0.66, 4.38], [9.14, 5.39, 5.21], [0.49, 5.55, 6.17], [4.27, 6.54, 1.64]], "P": [[8.0, 2.14, 5.67], [5.79, 12.68, 8.13], [10.62, 0.73, 12.61], [6.39, 7.17, 7.08], [0.37, 0.32, 10.92], [3.49, 11.37, 10.18], [11.57, 0.38, 1.78], [0.55, 10.77, 8.25]], "S": [[14.23, 13.36, 4.83], [1.69, 2.35, 0.31], [13.64, 12.54, 8.21], [1.41, 10.69, 10.19], [10.37, 2.59, 11.62], [9.11, 11.67, 0.95], [8.75, 3.83, 6.75], [2.91, 7.33, 0.1], [4.27, 7.44, 6.89], [12.63, 5.32, 6.96], [10.61, 4.51, 3.74], [12.27, 11.83, 11.68], [7.17, 5.72, 4.23], [0.91, 13.59, 12.67], [13.74, 2.16, 11.4], [8.51, 4.92, 10.23], [8.83, 13.85, 12.32], [13.08, 1.71, 2.38], [6.51, 0.65, 3.16], [10.67, 14.18, 3.58], [9.71, 10.9, 4.94], [12.47, 13.0, 0.9], [10.62, 6.81, 12.77], [6.11, 7.83, 1.53], [2.26, 7.46, 9.54], [4.25, 9.82, 11.44], [2.01, 4.42, 7.35], [0.05, 7.71, 12.44], [8.95, 0.57, 6.2], [0.85, 7.74, 6.17], [13.3, 9.26, 8.9]], "Se": [[6.03, 6.67, 12.49], [6.7, 9.17, 5.93], [10.61, 8.27, 11.09], [6.8, 8.0, 9.2], [3.9, 13.18, 5.18], [3.4, 6.22, 3.82], [3.87, 10.08, 2.48], [2.91, 10.12, 4.61], [4.96, 4.48, 9.25], [11.28, 10.04, 8.44], [9.49, 8.17, 2.67], [0.31, 8.4, 2.53], [0.13, 4.62, 4.01], [6.7, 2.65, 12.88], [3.86, 1.27, 11.52], [7.45, 11.78, 9.61], [2.78, 2.16, 3.93], [7.75, 2.44, 3.37], [5.8, 2.37, 6.31], [10.0, 1.38, 0.56], [12.45, 2.03, 6.22], [13.16, 4.51, 14.12], [3.82, 11.03, 13.25], [7.37, 1.46, 9.41], [4.38, 10.82, 8.17], [8.84, 10.34, 13.44], [11.65, 10.6, 3.91], [3.69, 13.68, 0.92], [9.97, 7.28, 6.35], [10.69, 14.05, 8.99], [1.63, 13.14, 1.9], [1.53, 10.62, 13.68], [6.6, 12.48, 6.13], [4.85, 4.31, 1.14], [8.65, 5.03, 0.78], [2.35, 4.66, 11.87], [12.31, 9.61, 0.22], [13.13, 5.37, 10.23], [2.33, 0.57, 9.84]]}}, "density": {"method": "The volume that VASP's r²SCAN+rVV10 gave after the learned potential's quench.", "known_error": "It was about 4% under the measured density in 32 chalcogenide glasses and films.", "g_per_cm3": 3.45}, "thermal_conductivity": {"method": "Calculated by the harmonic theory of Allen and Feldman, in r²SCAN+rVV10 without spin, by our plane-wave PAW DFT code. That relaxed the cell's atoms again at its volume, to 0.003 eV/Å, and found its force constants by perturbation theory, at 300 eV and Γ. They were interpolated to 4×4×4 wavevectors, with the long-ranged forces of the Born charges. A mode's diffusivity sums its couplings to the others by the heat flux, and we gave that sum's delta function a Gaussian's standard deviation of 0.53 meV, which is four spacings of the lower half of the modes. The modes have Bose–Einstein statistics, and the structure is frozen at every temperature. Anharmonicity, the long free paths of sound waves, any electrons' heat and a film's interfaces are left out.", "known_error": "It usually reads low, and it failed its check on changes. For about 35 chalcogenide glasses and films at room temperature, it gave a median of about 0.75 of the measured value, and 0.6 to 1.15 for eight in ten. Most bulk selenides read about 0.7, as did Ge₂Sb₂Te₅, the best-measured film, while one laboratory's films and two Te-rich glasses mostly read high. It followed the changes among bulk Ge–Ga–Se glasses, but among like tellurides it did worse than assuming none. Other temperatures are unchecked, and many such glasses soften or crystallise below 600 K.", "at_300_k_w_per_m_k": 0.152, "along_x_y_and_z_at_300_k_w_per_m_k": [0.153, 0.152, 0.153], "by_temperature_w_per_m_k": {"100 K": 0.132, "150 K": 0.143, "200 K": 0.148, "250 K": 0.151, "300 K": 0.152, "400 K": 0.154, "500 K": 0.155, "600 K": 0.155}}, "dielectric_response": {"method": "Perturbation theory in r²SCAN+rVV10 by our DFT code, on one shifted k-point, with the ions' part from the harmonic modes at Γ. One soft mode can dominate that part in a cell.", "known_error": "These weren't checked against measurements, and defect levels in a quenched cell's gap can inflate them. In 99 chalcogenide cells the electronic constant was a median 6% above that of a method in VASP, and the static one 9%.", "electronic_dielectric_constant": 5.63, "static_dielectric_constant": 8.13, "mean_born_charges_e": {"Ge": 2.47, "P": 1.69, "S": -1.22, "Se": -0.84}}, "run_times": ["r²SCAN+rVV10 relaxation, perturbation theory with a field and Allen–Feldman sums in our DFT code (101 atoms): 828 s on 16 vCPUs (AMD EPYC)."]}